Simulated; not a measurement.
{"formula": "ZrW4O12", "space_group": "I4/mmm", "property": "magnetic ground state among collinear orders", "method": {"name": "r²SCAN+U (U = 3 eV on W)", "program": "dft", "known_error": "On oxides and halides with a U in our tests, it told rightly whether a magnet has a net moment or is an antiferromagnet in 158 of 184, missed measured ordered moments by 0.3 μB on average, and gave an order to 10 of 11 that really have none. Its competing phases and elements may have used any of our builds. Put on one zero, their energies agreed within 0.13 meV per atom in nine of ten, but about one magnetic run in fifty ended in another state."}, "notes": ["The moments are spins alone, and a site's is that within a sphere whose radius is about 0.4 of its atom's shortest bond. That holds only a third to three quarters of a 4d or 5d ion's spin.", "The values with spin–orbit coupling rest on a further run, with no atom moved and the spins started along c. All the others leave it out.", "The gap in r²SCAN+U may be too narrow, but a U on Mo or W can also open a gap in a crystal that is really a metal.", "The magnetic orders were compared without spin–orbit coupling, which is strong on W, and can change which is lowest.", "A U can give moments to a compound with one d electron that really has none, as it does the metal SrVO₃, and VO₂, whose ions really pair."], "caution": "Some of these results are doubtful; see the notes after them.", "structure": {"cell": {"a": 7.705, "c": 7.277}, "sites": [["Zr", "2a", 0, 0, 0], ["W", "8f", 0.25, 0.25, 0.25], ["O", "8h", 0.3014, 0.3014, 0], ["O", "16n", 0, 0.2339, 0.1809]], "relaxed_in": "r²SCAN+U (U = 3 eV on W)", "starting_structure": "a calculated one from the Alexandria database"}, "values": {"magnetic_order": "antiferromagnetic", "kind_of_order_is_decided_in_this_method": true, "net_moment_μB_per_formula_unit": 0.0, "site_moments_μB": {"W": [0.4, -0.4]}, "with_spin_orbit": {"sizes_of_spin_moments_μB": {"W": 0.38}}, "without_it_on_the_same_k_points": {"sizes_of_spin_moments_μB": {"W": 0.4}}, "list_of_orders": [{"order": "the ground state's order (spins opposed in all of the W–W pairs at 3.65 Å, all at 3.85 Å and none at 5.45 Å)", "energy_meV_per_magnetic_atom": -23}, {"order": "spins opposed in none of the W–W pairs at 3.65 Å, all at 3.85 Å and none at 5.45 Å", "energy_meV_per_magnetic_atom": -18.2}, {"order": "parallel spins", "energy_meV_per_magnetic_atom": 0}, {"order": "spins opposed in half of the W–W pairs at 3.65 Å, half at 3.85 Å and half at 5.45 Å", "energy_meV_per_magnetic_atom": 7.6}]}, "ground_state": {"method": "r²SCAN+U", "program": "dft", "energy_above_hull_meV_per_atom": 111}, "notes_on_the_results": {"notes": ["By their coarse meshes of k-points, the list's energies can be several meV off.", "In r²SCAN the crystal comes out with no moments instead.", "Spins are opposed in all of the W–W pairs at 3.64 Å and in all at 3.85 Å. The spins form alternating (111) layers, 2.2 Å apart. The pairs that O bridges at over 140° are W–O–W at 3.64 Å (146°) and 3.85 Å (150°), all opposed.", "This is the lowest state found from 11 collinear starts. The list's distances and energies, per W, are from rougher runs with fewer k-points, on the structure relaxed from parallel spins. With the two compared states relaxed and with the full k-points, this state lies 27 meV per W below parallel spins. The list leaves out further states, from +10.5 up. In the list, the states at 0 and +7.6 are metals.", "The electrons with a U may settle in several states, and this is the lowest that a search found in this cell.", "The ground state's band edges weren't searched for again with spin–orbit coupling, so its gap with that may be too wide."]}}